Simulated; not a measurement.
{"formula": "Y2Zn3", "space_group": "Cmcm", "property": "magnetic moments under pressure", "method": {"name": "r²SCAN, from cells of slightly less and more volume with the shape and atoms relaxed, at 0 K", "program": "dft", "known_error": "In our tests of r²SCAN on three strongly magnetic metals, the net moment's fall with pressure was within 12% of the measured one in two of them, but three times too small in YFe₂, and in 29 crystals whose d ln m/d ln V was 1 or more, another meta-GGA found no magnetic order in half, and typically differed by a factor of two in the rest."}, "caution": "The crystal's structure or ground state is in some doubt; see the notes after the results.", "structure": {"cell": {"a": 3.664, "b": 26.665, "c": 4.386}, "sites": [["Y", "4c", 0, 0.0717, 0.25], ["Y", "4c", 0, 0.7926, 0.25], ["Zn", "4c", 0, 0.3825, 0.25], ["Zn", "4c", 0, 0.4767, 0.25], ["Zn", "4c", 0, 0.6694, 0.25]], "relaxed_in": "r²SCAN", "starting_structure": "a calculated one from the Alexandria database"}, "values": {"log_moment_slope_with_log_volume": -0.44, "hydrostatic_bulk_modulus_GPa": 66.8}, "ground_state": {"method": "r²SCAN", "program": "dft", "energy_above_hull_meV_per_atom": 25, "magnetic_order": "ferromagnetic", "kind_of_order_is_decided_in_this_method": false}, "notes_on_the_results": {"notes": ["With 2% less and more volume (steps of 0.02 in ln V), and the shape and atoms relaxed, in the same magnetic order, the pressure changes by +1.39 and −1.28 GPa, which is a bulk modulus of 66.8 GPa. Each 1% of volume changes a by 0.54%, b by 0.25% and c by 0.21%.", "The integral of the spin density's size, which is 0.13 μB per atom, changes by +0.80% when squeezed and by −0.95% when stretched, so d ln m/d ln V is −0.44. The net moment changes by +0.017 and −0.019 μB per formula unit.", "The remaining notes are on the crystal's structure and ground state.", "The magnetic order is undecided, since the lowest states are too close to rank with confidence. DFT often gives a metal weak moments that the real one lacks, so this one's may not be real."]}, "run_times": {"this_property": ["r²SCAN relaxation in a fixed cell, 8 runs (10 atoms, 495 k-points, spin-polarised): from 22 s (1 step) to 1.9 min (3 steps) on 16 vCPUs, summing to 6.3 min."]}}